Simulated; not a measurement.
{"material": "bilayer ScCl₃", "family": "bilayers of layered halides, oxides and other crystals", "design": {"layer": "ScCl3"}, "joint": "bilayer ScCl₃", "method": "Two layers in vacuum, at 0 K, with their atoms and lattice relaxed in r²SCAN+rVV10 (PAW, 500 eV, and 700 eV for the lattice). They are also pressed up to 1.2 Å closer and relaxed again, and the lower minimum is kept. Stiffnesses are those between the layers' centres of mass, with each plane of atoms free to move as a whole, and that for shear is the mean of two directions. The parted layers keep the joint's lattice. Where a crystal has two unlike gaps that alternate, only one is calculated. Band gaps are found on a k-mesh, where any spin–orbit shift is r²SCAN's, and any shift to HSE06 is interpolated from a mesh that may be coarser. Energies and forces have no spin–orbit coupling or dipole correction. No other stacking, magnetic order or charge-density wave is sought.", "check_against_measurements": {"summary": "The gap was compared with those of 43 bulk crystals (Crystallography Open Database), 36 of them with halogens outermost. On the 40 that gave a value it was 0.02 Å too wide on average, and 0.11 Å off in a change between two of them, against 1.0 Å for predicting none. Only three had gaps under 2 Å, which came out about 0.16 Å too narrow, and without them the error is 0.09 Å against 0.46. All but one had at most 8 atoms in a layer's cell, as only half of the list does. The comparison leaves out hydroxides, which are unchecked, and five layers with pnictogens outermost that had been compared earlier, one of which was 1.1 Å wider than its bulk crystal. The stiffnesses were compared with 13 crystals' each, nearly all from a bulk crystal's elastic constants or vibrations, which needn't be a bilayer's. A change in the shear stiffness was off by a factor of 2.3, against 2.7 for predicting none, and one in the normal stiffness by a factor of 2.6, which is no better than predicting none. Without that same pnictogen the factors are 1.5 and 1.9. The work of separation is unchecked.", "properties": {"gap between the layers": {"bar": "met", "least_change_taken_as_resolved": "0.35 Å"}}, "failed": {"normal stiffness": "an error in a change of 0.96 in the logarithm, against a bar of 0.25 and 0.88 for predicting no change"}}, "start": "The layers began as they lie in a measured crystal, of space group 148 (the Crystallography Open Database's entry 1558410; Acta Chemica Scandinavica, 1994). Their gap began at 3.12 Å. Once relaxed, they were pressed 1.2 Å closer and relaxed again, which led to the same energy, within 0.002 J/m².", "spins": "The calculation has no spin polarisation, since parallel spins didn't lower the energy of one layer, as it began, by over 5 meV a cell.", "k_mesh": [10, 10], "values": {"normal_stiffness_GPa_per_nm": 41.6, "breathing_mode_per_cm": 40.3, "breathing_mode_share_of_rigid_motion": 1.0, "shear_stiffness_GPa_per_nm": 9.8, "shear_modes_per_cm": [19.6, 19.6], "gap_between_outermost_nuclei_angstrom": 3.055, "nearest_atoms": "Cl–Cl", "nearest_distance_angstrom": 3.68, "work_of_separation_J_per_m2": 0.165, "rigid_pull_angstrom_and_J_per_m2": [[-0.3605, 0.0431], [-0.1805, 0.0087], [-0.0005, 0.0], [0.1795, 0.0056], [0.3595, 0.0184], [0.5395, 0.0341], [0.7195, 0.05], [0.8995, 0.065], [1.0795, 0.0784]], "one_layer_as_it_lies_in_the_joint": {"method": "HSE06 plus r²SCAN's spin–orbit shift", "band_gap_eV": 5.37}, "bilayer": {"method": "HSE06 plus r²SCAN's spin–orbit shift", "band_gap_eV": 5.34}}, "structure_before_relaxing": {"lattice_angstrom": [[6.378, 0.0, 0.0], [-3.189, 5.5235, 0.0], [0.0, 0.0, 25.92]], "symbols": ["Sc", "Cl", "Cl", "Sc", "Cl", "Cl", "Cl", "Cl", "Sc", "Cl", "Cl", "Sc", "Cl", "Cl", "Cl", "Cl"], "positions_angstrom": [[0.0, 0.0, 9.996], [4.176, 3.688, 8.588], [2.093, 0.068, 11.402], [3.189, 1.841, 9.994], [5.272, 1.778, 11.402], [1.096, 1.773, 8.588], [4.295, 0.063, 8.588], [2.202, 3.677, 11.402], [3.189, 1.841, 15.926], [4.176, 0.006, 14.518], [-1.096, 1.909, 17.332], [0.0, 3.682, 15.924], [2.083, 3.62, 17.332], [4.285, 3.614, 14.518], [1.106, 1.904, 14.518], [-0.987, 5.518, 17.332]], "layer": [0, 0, 0, 0, 0, 0, 0, 0, 1, 1, 1, 1, 1, 1, 1, 1]}, "structure": {"lattice_angstrom": [[6.3522, 0.0, 0.0], [-3.1761, 5.5012, 0.0], [0.0, 0.0, 25.92]], "symbols": ["Sc", "Cl", "Cl", "Sc", "Cl", "Cl", "Cl", "Cl", "Sc", "Cl", "Cl", "Sc", "Cl", "Cl", "Cl", "Cl"], "positions_angstrom": [[0.0, 0.0, 10.019], [4.083, 3.666, 8.606], [2.044, 0.123, 11.433], [3.176, 1.834, 10.024], [5.223, 1.708, 11.433], [1.136, 1.703, 8.606], [4.31, 0.132, 8.606], [2.261, 3.67, 11.433], [3.176, 1.834, 15.897], [4.091, -0.002, 14.488], [-1.136, 1.965, 17.315], [0.0, 3.667, 15.901], [2.042, 3.535, 17.315], [4.309, 3.544, 14.488], [1.129, 1.959, 14.488], [-0.907, 5.502, 17.315]], "layer": [0, 0, 0, 0, 0, 0, 0, 0, 1, 1, 1, 1, 1, 1, 1, 1]}, "run_times": ["r²SCAN+rVV10 single points, 2 runs (8 atoms): 5 to 11 s each on 16 vCPUs (AMD EPYC).", "r²SCAN+rVV10 relaxation of the lattice in the DFT code, 2 runs (16 atoms): 49 to 383 s each on 16 vCPUs (AMD EPYC).", "r²SCAN+rVV10 relaxation, 3 runs (8 to 16 atoms): 10 to 16 s each on 16 vCPUs (AMD EPYC).", "r²SCAN+rVV10 single points, 7 runs (16 atoms): 13 to 272 s each on 16 vCPUs (AMD EPYC, Intel Xeon).", "r²SCAN+rVV10 band edges, 4 runs (8 to 16 atoms): 5 to 10 s each on 16 vCPUs (AMD EPYC).", "r²SCAN spin–orbit band edges (8 atoms): 21 s on 16 vCPUs (AMD EPYC).", "HSE06 band edges, 2 runs (8 to 16 atoms): 12 to 44 s each on 16 vCPUs (AMD EPYC).", "r²SCAN spin–orbit band edges (16 atoms): 39 s on 60 vCPUs (AMD EPYC)."]}